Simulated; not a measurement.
{"formula": "Ti5Fe4In", "space_group": "P4/mmm", "property": "electric field gradients and quadrupole couplings", "method": {"name": "r²SCAN", "program": "dft", "known_error": "In our tests on 74 crystals, none a known magnet or with a U, 83 quadrupole couplings lay typically 10% from the measured ones, but small ones can be far off, and in four salts with nearly degenerate d orbitals Fe's Mössbauer splittings were mostly 1.6 to 3 times too large."}, "notes": ["The gradients are for atoms at rest. Vzz is the tensor's principal value of largest size. A coupling is the size of eQVzz/h, for the isotope's tabulated quadrupole moment Q (Stone, IAEA, INDC(NDS)-0833, 2021). A site's number counts its element's sites in the structure's order.", "Spin–orbit coupling is left out, which can move the gradients at and beside In. In our tests it moved some heavy elements' by next to nothing, and Bi's in Bi₂Se₃ by over half.", "The gradients are those of the magnetic state, whose order, uneven filling of the orbitals or slight distortion can give a site a gradient or an asymmetry that the structure's symmetry forbids. Where it makes a site's atoms differ, the largest is given. An NQR line leaves out the hyperfine field of that order, which would split it.", "The remaining notes are on the crystal's structure and ground state.", "r²SCAN puts the magnetic metals Cr, Fe and Co too low in energy beside many of their compounds, so one that has been made can seem unstable, most of all where that element is among its competing phases.", "r²SCAN can give a metal moments that are too large, or that the real one lacks, and can choose the wrong order."], "caution": "Some of these results are doubtful; see the notes after them.", "structure": {"cell": {"a": 3.024, "c": 16.097}, "sites": [["Ti", "1a", 0, 0, 0], ["Ti", "2g", 0, 0, 0.1852], ["Ti", "2g", 0, 0, 0.3673], ["Fe", "2h", 0.5, 0.5, 0.0929], ["Fe", "2h", 0.5, 0.5, 0.281], ["In", "1d", 0.5, 0.5, 0.5]], "relaxed_in": "r²SCAN", "starting_structure": "a calculated one from the Alexandria database"}, "values": {"sites": {"Ti1": {"Vzz_1e21_V_per_m2": -0.03}, "Ti2": {"Vzz_1e21_V_per_m2": -0.61, "asymmetry": 0.0, "isotope": "49Ti", "quadrupole_coupling_size_MHz": 3.64, "highest_NQR_line_MHz": 0.781}, "Ti3": {"Vzz_1e21_V_per_m2": 1.4, "asymmetry": 0.0, "isotope": "49Ti", "quadrupole_coupling_size_MHz": 8.37, "highest_NQR_line_MHz": 1.79}, "Fe1": {"Vzz_1e21_V_per_m2": 0.01}, "Fe2": {"Vzz_1e21_V_per_m2": 0.79, "asymmetry": 0.0}, "In": {"Vzz_1e21_V_per_m2": -5.7, "asymmetry": 0.0, "Vzz_axis": "along c", "isotope": "115In", "quadrupole_coupling_size_MHz": 106, "highest_NQR_line_MHz": 17.7}}}, "ground_state": {"method": "r²SCAN", "program": "dft", "energy_above_hull_meV_per_atom": 29, "magnetic_order": "ferrimagnetic", "kind_of_order_is_decided_in_this_method": false}, "notes_on_the_results": {"notes": ["By Löwdin's projections, In's p orbital along the axis of Vzz holds 1.03 electrons, and the two across it 0.82 each on average. These counts move charge from anions to cations, so they compare only between sites with like neighbours, and to about 0.03 electron. In our tests such counts followed large changes of a gradient, but not always those of about 10%.", "At Ti1, Ti2, Ti3, Fe1 and Fe2, a coarser mesh of k-points may change the gradient by up to a quarter, or by 0.04 × 10²¹ V/m² where it is small.", "At Ti1 the asymmetry comes out as 0.00, and 49Ti's coupling and highest NQR line as 0.207 and 0.044 MHz. Only Vzz is given as a value, and it shows only that the gradient is near zero, since in a metal so small a one may be mostly the k-mesh's noise.", "At Fe1 the asymmetry comes out as 0.00. Only Vzz is given as a value, and it shows only that the gradient is near zero, since in a metal so small a one may be mostly the k-mesh's noise.", "The remaining notes are on the crystal's structure and ground state.", "The magnetic order is undecided, since the lowest states are too close to rank with confidence."]}, "run_times": {"this_property": ["r²SCAN single point with electric field gradients, 2 runs (10 atoms, spin-polarised): 40 s (1,350 k-points) and 2.0 min (2,700 k-points) on 16 vCPUs (AMD EPYC).", "r²SCAN single point (10 atoms, 576 k-points, spin-polarised): 1.9 min on 4 vCPUs (AMD EPYC).", "Together these used 51 vCPU-minutes."]}}